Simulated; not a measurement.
{"material": "amorphous SiO₂/largely crystalline HfO₂ with an oxide layer of 50% La and 50% W, at 10.9×10¹⁴ cations/cm²", "family": "thinner and thicker dipole layers between amorphous silica and largely crystalline hafnia", "design": {"dopant": "W", "codopant": "La", "share": 50, "cations": 12}, "added_cations_1e14_per_cm2": {"La": 5.44, "W": 5.44}, "method": "Learned potentials made this structure. NEP89 quenched the two films, and PET-MAD relaxed them, and then, with every mass set to 25 u, melted the middle of the stack at 5000 K, held it at 3200 K for 4.5 ps, cooled it to 1400 K in 9 ps and then to 100 K, and relaxed it. r²SCAN at 500 eV (PAW, Γ point, dipole correction) then relaxed it for up to 12 steps, towards 0.12 eV/Å. Atoms tagged 0 stayed where the potentials put them, and those tagged 2 moved as one body. The undoped stacks' and crystalline oxides' values were calculated beforehand in the DFT code, with the same PAW files. A threshold shift is the vacuum step of a blank, which is the same stack with a layer of HfO₂, less this stack's. The blank's layer has as many cations as this one. What HSE06 adds to the blank is taken from a blank with eight. No cell was tested for whether bonds still join the silica to the hafnia.", "check_against_measurements": "At this dose the method failed its check. With La, Al and Y, mean shifts from the blank were 0.37 V off, where predicting no shift gives 0.29, though the three came out in the measured order. From the stack with no layer, which wasn't the check's zero, they were 0.20 V off. The measured values were interpolated or scaled from other doses, and the other elements and quantities are unchecked at this one. Measured with La alone, in other stacks: −55 mV for each 10¹⁴/cm² (Suarez-Segovia et al., IEEE Electron Device Letters), and −0.35 V from a cap of unknown dose (Sato et al., VLSI Symposium 2008). No measured shift was compared for W.", "limits": "There is no silicon channel, gate metal or fixed charge, and the layer was put at the interface by hand. The potentials have no explicit long-range electrostatics. PET-MAD's energies favour large dipoles more than r²SCAN's do, so it probably exaggerates differences between layers. The slab's free faces can set its gap. The melt's height is fixed by an assumed volume for each oxide, which the added thickness mostly repeats.", "note": "This is one small glass. Its step scatters from glass to glass by 0.6 to 1.2 V, depending on the layer, so only the mean of many is a prediction. A state's shares are as the DFT code divides it among the atoms, and another division would give other shares.", "zero_of_the_shifts": "The blank only adds HfO₂ to HfO₂, which should shift nothing, yet its vacuum step lies 0.41 ± 0.05 V from that of the stack with no layer, for an unknown cause. So the zero of these shifts is unsure by about that much, and those from the blank were mostly more negative than the measured ones.", "threshold_shift_of_all_cells_V": {"mean": -0.725, "standard_error": 0.071, "cells": 125, "mean_from_the_stack_with_no_layer": -0.318}, "r2SCAN": {"vacuum_step_hafnia_less_silica_eV": -0.375, "slab_gap_eV": 3.384, "highest_filled_state_shares": {"Si": 0.0, "O": 0.95, "Hf": 0.05, "La": 0.0, "W": 0.0}, "lowest_empty_state_shares": {"Si": 0.01, "O": 0.4, "Hf": 0.0, "La": 0.05, "W": 0.53}, "threshold_shift_V": -1.596, "largest_force_left_eV_per_angstrom": 0.115, "dopants": {"La": {"effective_coordination_number": 5.46, "oxygen_bond_angstrom": 2.426, "share_of_its_oxygens_on_Si": 0.04, "share_of_its_oxygens_on_Hf": 0.36}, "W": {"effective_coordination_number": 4.19, "oxygen_bond_angstrom": 1.808, "share_of_its_oxygens_on_Si": 0.12, "share_of_its_oxygens_on_Hf": 0.19}}, "Si_O_Si_bridges": 46, "oxygens_on_one_Si": 4, "O_O_bonds": 0}, "structure_from_the_learned_potentials": {"cell_angstrom": [10.5, 10.5, 32.0], "elements": "Si O Si O O Si Si O Si O O O O Si O Si O O O O Si O Si O O Si Si Si O O O O Si O O Si O O O Si O O O Si O Si O O O O O O O Si Si O O O O O O O Si Si Si O Si O O Si O O O Hf O O O Hf Hf O Hf O O O O O O O O O O Hf O O O Hf O O O Hf O O O O O Hf O O O Hf O Hf O Hf Hf O Hf O O O O O Hf Hf O Hf Hf O O O Hf O Hf Hf O O Hf O O O Hf O Hf Hf La W O La O O O O La O O W O O O La O O O O O O O O W W O O O La O O O La O W W O O", "tags": "000011000110111111111010000111101010110101001101010011001110000000001100122111212212122122211111112122112221221221221211122211112212211221222111111111111111111111111111111111111111111", "positions_angstrom": [[4.75, 7.036, 8.661], [2.42, 5.132, 5.915], [0.911, 1.338, 6.18], [9.968, 1.146, 5.411], [6.313, 1.081, 14.226], [7.414, 5.743, 9.298], [4.015, 5.354, 6.293], [6.361, 6.863, 8.871], [9.177, 10.267, 5.844], [10.313, 8.376, 9.842], [5.112, 1.201, 11.916], [8.077, 5.046, 8.014], [2.726, 2.6, 17.068], [3.902, 0.804, 10.942], [6.759, 4.681, 10.352], [9.09, 7.896, 10.757], [3.134, 5.085, 10.134], [9.45, 7.378, 12.262], [4.47, 0.874, 9.418], [2.265, 8.466, 9.516], [1.726, 4.76, 9.368], [4.184, 5.686, 7.902], [3.204, 8.27, 10.818], [8.884, 2.545, 8.126], [4.571, 6.675, 5.505], [6.017, 2.934, 6.268], [1.333, 4.062, 6.509], [6.405, 1.664, 12.733], [2.789, 7.062, 11.884], [4.822, 3.012, 15.089], [3.448, 9.774, 11.369], [9.097, 10.41, 7.484], [1.722, 3.09, 11.674], [2.568, 8.235, 5.524], [2.725, 1.906, 11.171], [8.727, 3.839, 7.153], [8.121, 9.208, 10.861], [7.029, 1.003, 9.742], [7.56, 3.459, 6.063], [8.907, 6.07, 13.107], [10.188, 4.301, 6.516], [6.604, 3.263, 12.573], [1.618, 2.688, 5.674], [0.97, 7.788, 8.877], [1.005, 6.167, 9.038], [8.154, 0.326, 10.669], [4.386, 8.223, 7.601], [9.683, 4.634, 12.914], [6.209, 0.022, 7.52], [9.557, 0.771, 9.953], [0.701, 8.116, 7.342], [10.209, 9.089, 5.324], [0.955, 3.809, 10.433], [3.352, 5.51, 11.688], [6.171, 10.5, 5.89], [0.667, 1.459, 7.78], [8.545, 6.558, 10.077], [2.506, 4.337, 12.502], [4.489, 7.552, 10.164], [5.818, 1.536, 5.429], [7.659, 10.104, 5.314], [1.819, 3.884, 8.03], [4.148, 8.184, 5.978], [5.887, 1.155, 8.63], [1.2, 8.951, 6.038], [4.926, 4.071, 5.876], [9.696, 1.158, 8.37], [5.078, 9.391, 5.389], [7.349, 5.795, 12.714], [6.399, 4.741, 11.939], [1.77, 10.483, 6.05], [5.759, 2.565, 7.839], [1.432, 0.784, 23.049], [4.323, 2.5, 26.262], [0.322, 9.504, 24.673], [9.112, 6.037, 21.021], [10.263, 4.534, 17.624], [5.354, 9.545, 22.593], [6.989, 7.75, 25.159], [5.333, 7.877, 17.35], [4.325, 5.999, 26.26], [3.18, 0.751, 26.683], [6.564, 6.071, 20.981], [5.622, 7.748, 26.631], [3.888, 2.531, 21.09], [0.325, 6.002, 24.673], [5.573, 9.503, 24.675], [9.424, 7.76, 22.811], [0.37, 4.25, 26.628], [8.099, 2.5, 24.87], [8.101, 6.0, 24.868], [2.746, 4.227, 21.377], [3.966, 9.622, 21.046], [2.923, 0.851, 19.239], [3.964, 5.825, 20.864], [5.283, 5.976, 22.548], [1.424, 6.118, 20.976], [9.429, 0.746, 22.659], [8.429, 4.25, 26.681], [0.05, 6.026, 22.529], [5.57, 2.501, 24.674], [3.181, 7.751, 26.682], [1.458, 4.246, 22.948], [1.45, 7.734, 23.011], [0.32, 2.499, 24.67], [9.574, 2.499, 26.258], [3.178, 4.251, 26.686], [3.128, 7.937, 19.267], [5.62, 4.249, 26.631], [9.577, 9.499, 26.261], [6.74, 0.715, 23.012], [9.574, 5.999, 26.258], [0.373, 0.751, 26.63], [7.962, 4.263, 21.24], [1.738, 4.25, 25.157], [2.851, 9.501, 24.871], [2.724, 0.769, 21.463], [5.573, 6.0, 24.674], [9.503, 1.55, 14.454], [7.495, 1.537, 16.368], [4.206, 7.737, 22.688], [8.431, 0.752, 26.685], [4.325, 9.5, 26.26], [6.988, 0.75, 25.16], [6.715, 7.782, 22.991], [0.059, 9.472, 22.555], [7.947, 7.701, 21.347], [6.659, 2.421, 21.06], [2.848, 2.501, 24.872], [2.852, 5.999, 24.871], [5.329, 2.509, 22.572], [5.621, 0.752, 26.632], [1.737, 0.75, 25.156], [2.733, 7.828, 21.296], [1.483, 9.524, 21.154], [8.1, 9.501, 24.877], [1.739, 7.75, 25.157], [4.197, 0.77, 22.889], [8.43, 7.748, 26.685], [0.372, 7.752, 26.629], [6.987, 4.25, 25.157], [6.718, 4.28, 22.945], [7.946, 0.776, 21.253], [0.023, 2.496, 22.492], [4.721, 9.599, 18.87], [5.657, 7.163, 15.728], [2.247, 4.035, 19.293], [8.667, 2.729, 18.127], [6.552, 9.607, 20.964], [1.063, 3.478, 15.042], [4.199, 6.747, 14.809], [1.382, 2.362, 20.979], [5.617, 5.46, 18.705], [0.075, 8.621, 18.734], [9.145, 2.545, 20.828], [9.82, 5.7, 16.264], [9.118, 6.519, 14.629], [6.684, 8.259, 14.761], [7.599, 4.354, 19.226], [3.176, 4.605, 15.478], [7.695, 8.017, 19.203], [4.864, 0.472, 16.792], [8.668, 9.523, 16.93], [1.02, 6.268, 16.076], [0.605, 2.465, 12.621], [8.302, 0.461, 19.133], [9.465, 4.234, 22.721], [0.379, 1.794, 18.269], [8.93, 9.222, 18.673], [5.7, 1.95, 16.258], [4.881, 5.288, 12.144], [9.15, 9.397, 20.912], [6.408, 5.647, 16.218], [1.675, 6.334, 18.477], [9.014, 6.832, 17.269], [4.188, 4.266, 22.866], [9.026, 4.047, 15.414], [8.085, 10.183, 14.808], [5.72, 3.021, 17.67], [2.013, 2.322, 18.632], [10.116, 3.173, 14.127], [7.794, 0.907, 12.163], [3.614, 5.501, 17.454]]}, "structure_after_r2SCAN": {"cell_angstrom": [10.5, 10.5, 32.0], "elements": "Si O Si O O Si Si O Si O O O O Si O Si O O O O Si O Si O O Si Si Si O O O O Si O O Si O O O Si O O O Si O Si O O O O O O O Si Si O O O O O O O Si Si Si O Si O O Si O O O Hf O O O Hf Hf O Hf O O O O O O O O O O Hf O O O Hf O O O Hf O O O O O Hf O O O Hf O Hf O Hf Hf O Hf O O O O O Hf Hf O Hf Hf O O O Hf O Hf Hf O O Hf O O O Hf O Hf Hf La W O La O O O O La O O W O O O La O O O O O O O O W W O O O La O O O La O W W O O", "tags": "000011000110111111111010000111101010110101001101010011001110000000001100122111212212122122211111112122112221221221221211122211112212211221222111111111111111111111111111111111111111111", "positions_angstrom": [[4.75, 7.036, 8.661], [2.42, 5.132, 5.915], [0.911, 1.338, 6.18], [9.968, 1.146, 5.411], [6.399, 1.341, 14.33], [7.451, 5.781, 9.297], [4.015, 5.354, 6.293], [6.361, 6.863, 8.871], [9.177, 10.267, 5.844], [10.333, 8.448, 9.809], [5.182, 1.175, 11.984], [8.077, 5.046, 8.014], [2.851, 3.226, 17.406], [3.956, 0.846, 11.001], [6.853, 4.739, 10.388], [9.115, 7.972, 10.736], [3.166, 5.157, 10.108], [9.54, 7.417, 12.198], [4.492, 0.908, 9.458], [2.281, 8.46, 9.495], [1.749, 4.767, 9.384], [4.184, 5.686, 7.902], [3.22, 8.318, 10.805], [8.884, 2.545, 8.126], [4.571, 6.675, 5.505], [6.017, 2.934, 6.268], [1.333, 4.062, 6.509], [6.45, 1.758, 12.788], [2.816, 7.12, 11.875], [4.963, 3.508, 15.296], [3.452, 9.817, 11.359], [9.097, 10.41, 7.484], [1.811, 3.158, 11.76], [2.568, 8.235, 5.524], [2.797, 1.958, 11.252], [8.727, 3.839, 7.153], [8.148, 9.279, 10.881], [7.044, 1.019, 9.73], [7.56, 3.459, 6.063], [8.998, 6.191, 13.14], [10.188, 4.301, 6.516], [6.561, 3.358, 12.57], [1.618, 2.688, 5.674], [0.97, 7.788, 8.877], [0.994, 6.164, 9.042], [8.169, 0.399, 10.701], [4.386, 8.223, 7.601], [9.814, 4.781, 13.016], [6.209, 0.022, 7.52], [9.572, 0.815, 9.958], [0.701, 8.116, 7.342], [10.209, 9.089, 5.324], [1.032, 3.815, 10.479], [3.42, 5.586, 11.662], [6.171, 10.5, 5.89], [0.667, 1.459, 7.78], [8.572, 6.661, 10.007], [2.626, 4.422, 12.492], [4.507, 7.608, 10.144], [5.818, 1.536, 5.429], [7.659, 10.104, 5.314], [1.819, 3.884, 8.03], [4.148, 8.184, 5.978], [5.887, 1.155, 8.63], [1.2, 8.951, 6.038], [4.926, 4.071, 5.876], [9.696, 1.158, 8.37], [5.078, 9.391, 5.389], [7.444, 5.865, 12.757], [6.464, 4.845, 11.966], [1.77, 10.483, 6.05], [5.759, 2.565, 7.839], [1.541, 1.411, 23.333], [4.417, 3.126, 26.557], [0.417, 10.13, 24.968], [9.232, 6.652, 21.317], [10.254, 5.198, 17.859], [5.479, 10.154, 22.88], [7.083, 8.376, 25.454], [5.513, 8.386, 17.614], [4.42, 6.625, 26.556], [3.274, 1.377, 26.978], [6.68, 6.712, 21.273], [5.716, 8.374, 26.926], [3.999, 3.166, 21.373], [0.419, 6.628, 24.968], [5.667, 10.129, 24.97], [9.524, 8.399, 23.099], [0.464, 4.876, 26.923], [8.193, 3.126, 25.165], [8.195, 6.626, 25.163], [2.854, 4.861, 21.68], [4.109, 10.222, 21.308], [2.999, 1.445, 19.536], [4.091, 6.432, 21.154], [5.396, 6.599, 22.849], [1.537, 6.737, 21.269], [9.539, 1.359, 22.946], [8.523, 4.876, 26.976], [0.153, 6.649, 22.825], [5.664, 3.127, 24.97], [3.275, 8.377, 26.978], [1.555, 4.863, 23.236], [1.554, 8.355, 23.298], [0.414, 3.125, 24.966], [9.669, 3.125, 26.553], [3.273, 4.877, 26.981], [3.187, 8.508, 19.537], [5.715, 4.875, 26.926], [9.672, 10.125, 26.556], [6.837, 1.34, 23.305], [9.668, 6.625, 26.553], [0.467, 1.377, 26.925], [8.079, 4.889, 21.546], [1.832, 4.876, 25.452], [2.945, 10.127, 25.166], [2.845, 1.375, 21.748], [5.668, 6.626, 24.969], [9.774, 1.858, 14.781], [7.568, 2.204, 16.495], [4.307, 8.352, 22.978], [8.526, 1.378, 26.981], [4.419, 10.126, 26.555], [7.082, 1.376, 25.455], [6.818, 8.389, 23.292], [0.181, 10.099, 22.848], [8.055, 8.33, 21.64], [6.766, 3.038, 21.366], [2.942, 3.127, 25.168], [2.946, 6.625, 25.166], [5.428, 3.13, 22.868], [5.715, 1.378, 26.928], [1.832, 1.376, 25.451], [2.839, 8.439, 21.588], [1.615, 10.14, 21.453], [8.194, 10.127, 25.172], [1.834, 8.376, 25.452], [4.303, 1.381, 23.166], [8.525, 8.374, 26.98], [0.466, 8.378, 26.924], [7.081, 4.876, 25.452], [6.819, 4.908, 23.234], [8.058, 1.415, 21.55], [0.135, 3.12, 22.781], [4.708, 10.148, 19.065], [5.872, 7.613, 16.019], [2.322, 4.674, 19.6], [8.725, 3.337, 18.368], [6.741, 10.176, 21.298], [1.372, 3.87, 15.116], [4.414, 7.254, 15.08], [1.496, 2.964, 21.249], [5.667, 6.02, 19.039], [0.205, 9.17, 18.96], [9.261, 3.187, 21.149], [9.925, 6.212, 16.352], [9.225, 6.758, 14.622], [6.959, 8.632, 15.046], [7.666, 4.942, 19.529], [3.316, 5.153, 15.778], [7.896, 8.586, 19.466], [4.995, 0.978, 17.031], [8.751, 10.208, 17.309], [1.139, 6.765, 16.23], [0.746, 2.617, 12.81], [8.41, 1.124, 19.467], [9.568, 4.861, 23.037], [0.466, 2.475, 18.563], [9.086, 9.857, 19.034], [5.777, 2.511, 16.541], [4.965, 5.464, 12.099], [9.326, 10.01, 21.158], [6.52, 6.052, 16.54], [1.69, 6.93, 18.729], [9.051, 7.455, 17.154], [4.282, 4.892, 23.173], [9.324, 4.401, 15.605], [8.196, 10.665, 15.143], [5.762, 3.543, 17.977], [2.107, 2.949, 18.964], [10.365, 3.468, 14.334], [7.844, 1.039, 12.176], [3.661, 6.098, 17.735]]}, "run_times": ["melt and quench of 2 cells with the learned potential PET-MAD, 64 runs (183 atoms): 2,870 to 6,989 s each on 4 vCPUs (AMD EPYC, Intel Xeon).", "r²SCAN relaxation, 127 runs (183 atoms): 169 to 1,057 s each on 16 vCPUs (AMD EPYC, Intel Xeon).", "HSE06 single point, 3 runs (183 atoms): 567 to 1,254 s each on 16 vCPUs (AMD EPYC, Intel Xeon)."]}